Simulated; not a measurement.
{"formula": "NaSnSbBr6", "space_group": "P4_2nm", "property": "orbital make-up of the electronic states", "method": {"name": "r²SCAN+rVV10, with Löwdin's projections of the states", "program": "our DFT code", "known_error": "In our tests on 61 crystals, our DFT code and VASP agreed within 0.05 eV on a centre and 1 point on a share nine times in ten, but another choice of orbitals often changes a share by 10 to 60% of itself, and typically moves a centre by 0.1 eV, or by 0.3 for an early metal's d and 0.7 for a metal's p."}, "notes": ["Our DFT code projects the states on free atoms' orbitals, made orthogonal by Löwdin's method, and our own script averages over energy, so counts and shares are approximate.", "A shell's centre is the mean energy of the middle 80% of its filled states, over all its element's atoms, and its marks are the means around their 10% and 90% points. Its count includes its share of the bonds, so a formally empty shell has one too.", "Energies are from the valence-band top, and states are counted down to −17 eV. A shell may have gaps between its marks, so its centre is a mean and needn't be a level. Weight in a distant band can pull a mark far out, and the centre too.", "The shares of the highest filled and the lowest empty state are means over any states that are degenerate with them. Those within 0.3 eV can differ, since a flatter band nearby can outweigh that state.", "The rest of the states lies in shells that aren't named, such as most elements' outer s, or in no orbital, as between the atoms. Most metals' empty p shells aren't projected on, so their neighbours' counts and shares take in part of that weight.", "These states are calculated without spin–orbit coupling, which would split Br 4p, Sb 5p and Sn 5p.", "The remaining notes are on the crystal's structure and ground state.", "The gap of a halide in r²SCAN+rVV10 is typically 25 to 35% too narrow, by our tests.", "With spin–orbit coupling a gap in r²SCAN+rVV10 is usually too narrow, so it needn't be nearer the real one than the gap without."], "structure": {"cell": {"a": 6.849, "c": 12.848}, "sites": [["Na", "2a", 0, 0, 0], ["Sn", "2a", 0, 0, 0.3318], ["Sb", "2a", 0, 0, 0.6661], ["Br", "4c", 0.1986, 0.1986, 0.5052], ["Br", "4c", 0.1952, 0.1952, 0.827], ["Br", "4c", 0.2101, 0.2101, 0.1646]], "relaxed_in": "r²SCAN+rVV10", "starting_structure": "a calculated one from the Alexandria database"}, "values": {"filled_shells": {"Sn 5s": {"electrons_per_atom": 1.9, "centre_eV": -5.27, "lower_mark_eV": -7.7, "upper_mark_eV": -0.5}, "Sn 5p": {"electrons_per_atom": 1.4, "centre_eV": null, "lower_mark_eV": null, "upper_mark_eV": -2.6}, "Sb 5s": {"electrons_per_atom": 2.0, "centre_eV": -8.23, "lower_mark_eV": -11.9, "upper_mark_eV": -1.0}, "Sb 5p": {"electrons_per_atom": 2.1, "centre_eV": null, "lower_mark_eV": null, "upper_mark_eV": -3.4}, "Br 4p": {"electrons_per_atom": 5.4, "centre_eV": -2.56, "lower_mark_eV": -4.5, "upper_mark_eV": -1.4}}, "shares_within_0.3_eV_of_the_valence_band_top_percent": {"Br 4p": 68, "Sn 5s": 21, "Sb 5s": 8, "Sb 5p": 1, "the rest": 2}, "shares_within_0.3_eV_of_the_conduction_band_bottom_percent": {"Sb 5p": 44, "Sn 5p": 23, "Br 4p": 20, "the rest": 12}, "shares_of_the_highest_filled_state_percent": {"Br 4p": 67, "Sn 5s": 20, "Sb 5s": 10, "Sb 5p": 1, "the rest": 1}, "shares_of_the_lowest_empty_state_percent": {"Sb 5p": 45, "Sn 5p": 25, "Br 4p": 18, "Sn 5s": 1, "the rest": 10}}, "ground_state": {"method": "r²SCAN+rVV10", "program": "our DFT code", "energy_above_hull_meV_per_atom": 48, "magnetic_order": "none"}, "notes_on_the_results": {"notes": ["Part of Sn 5p lies far down, among the s bands, which pull its lower mark down to −14.9 eV, and can pull its centre too, which comes out at −4.80 eV, so neither is given as a value.", "Part of Sb 5p lies far down, among the s bands, which pull its lower mark down to −13.3 eV, and can pull its centre too, which comes out at −5.08 eV, so neither is given as a value."]}, "run_times": {"this_property": ["Our DFT code, r²SCAN+rVV10 single point with density of states (18 atoms, 48 k-points, 320-point k-mesh for the density of states): 66 s on 16 vCPUs (Intel Xeon)."]}}